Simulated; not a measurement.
{"formula": "Sr3Nb2O7", "space_group": "I4/mmm", "property": "plasma frequency and Fermi velocity", "method": {"name": "r²SCAN", "program": "The DFT code and BoltzTraP2 26.3.1", "known_error": "In our tests on 28 metals, its plasma frequencies missed the measured ones by 13% in the median and were mostly too high, most of all in the magnets Fe and FeSn, at 1.7 and 2.6 times the measured."}, "notes": ["BoltzTraP2 interpolated the bands from 302 irreducible k-points. The sums over the Fermi surface are at 300 K, without spin–orbit coupling. The plasma frequency is Drude's, unscreened. All electrons are taken to have one mean free path λ, which isn't calculated. Correlations that make electrons heavier are left out."], "values": {"plasma_frequency_eV": 3.48, "rms_fermi_velocity_1e5_m_per_s": 5.55, "resistivity_times_mean_free_path_1e-16_ohm_m2": 23.1, "lowest_plasma_frequency_eV": 0.76, "highest_plasma_frequency_eV": 4.23, "resistivity_times_mean_free_path_along_best_axis_1e-16_ohm_m2": 15.7, "resistivity_times_mean_free_path_along_worst_axis_1e-16_ohm_m2": 421}, "structure": {"cell": {"a": 4.022, "c": 20.754}, "sites": [["Sr", "2a", 0, 0, 0], ["Sr", "4e", 0, 0, 0.1862], ["Nb", "4e", 0, 0, 0.4024], ["O", "2b", 0, 0, 0.5], ["O", "4e", 0, 0, 0.3027], ["O", "8g", 0, 0.5, 0.0969]], "relaxed_in": "r²SCAN", "starting_structure": "a calculated one, made by putting other elements into a structure from the Materials Project or the Crystallography Open Database and relaxing it with the learned potential PET-OMat"}, "ground_state": {"method": "r²SCAN", "program": "dft", "energy_above_hull_meV_per_atom": 12, "magnetic_order": "none"}, "notes_on_the_results": {"notes": ["The plasma frequency is 4.23 eV in the ab plane and 0.76 along c, with a root mean square of 3.48.", "The resistivity times λ is 15.7 × 10⁻¹⁶ Ω m² in the ab plane and 421 along c, with a harmonic mean of 23.1."]}, "run_times": {"this_property": ["r²SCAN single point with band energies (12 atoms, 256 k-points, bands at 60 k-points): 14 s on 4 vCPUs (AMD EPYC).", "r²SCAN single point with band energies, 4 runs (12 atoms, 256 k-points): from 9 s (bands at 157 k-points) to 16 s (bands at 320 k-points) on 16 vCPUs (AMD EPYC), summing to 48 s.", "BoltzTraP2, band interpolation and Boltzmann transport, 3 runs (12 atoms, 4 bands): from 3 s (60 irreducible k-points) to 4 s (302 irreducible k-points) on 4 vCPUs (AMD EPYC), summing to 11 s.", "Together these used 14 vCPU-minutes."]}}